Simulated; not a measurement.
{"formula": "CaIn4SnS8", "space_group": "R3m", "property": "optical response and colour of a metal", "method": {"name": "r²SCAN+rVV10", "program": "dft", "known_error": "In our tests on 21 metals, its reflectance near 633 nm missed the measured one by 4 percentage points in the median, but by 19 to 28 in copper, TiN and AuAl₂, and in an earlier test by 38 in VN."}, "notes": ["The spectrum is that of independent particles, without local fields or spin–orbit coupling. The free electrons' damping isn't calculated, but taken as 0.1 eV. The transitions between bands are smeared by 0.1 eV, and their lifetimes, which would smooth peaks and dips, are left out.", "A reflectance is a flat surface's at normal incidence, and the colour is that of its mirror reflection in daylight. They and ε are means over polarisations. The film is free-standing and has that mean ε, and the sunlight is AM1.5G. The sphere is far smaller than the wavelength, and a value for a range is a mean over photon energy.", "The lowest plasmon is taken as the first energy at which ε₁ rises through zero with an ε₂ under 2, or under 5 if that zero is sharp. The strongest peak of energy loss can lie far higher."], "structure": {"cell": {"a": 7.86, "c": 19.383}, "sites": [["Ca", "3a", 0, 0, 0], ["In", "3a", 0, 0, 0.2425], ["In", "9b", 0.1698, 0.8302, 0.4569], ["Sn", "3a", 0, 0, 0.6286], ["S", "3a", 0, 0, 0.3799], ["S", "3a", 0, 0, 0.8626], ["S", "9b", 0.1537, 0.8463, 0.717], ["S", "9b", 0.1734, 0.8266, 0.1984]], "relaxed_in": "r²SCAN+rVV10", "starting_structure": "a calculated one from the Alexandria database"}, "values": {"unscreened_plasma_energy_of_free_electrons_eV": 1.65, "least_unscreened_plasma_energy_over_polarisations_eV": 1.52, "polarisation_of_plasmon_and_onset": "along c", "lowest_plasmon_eV": 0.64, "interband_onset_eV": 0.69, "width_of_clear_window_above_plasmon_eV": 0.05, "reflectance_percent": {"450 nm": 29, "550 nm": 23, "633 nm": 22, "650 nm": 21}, "permittivity_at_633_nm": {"ε1": 7.6, "ε2": 0.6}, "interband_ε2": {"0.5 eV": 0.02, "0.75 eV": 1.5, "1 eV": 0.94, "1.25 eV": 0.5, "1.5 eV": 0.95, "2 eV": 0.73, "3 eV": 4.0, "5 eV": 8.3}, "colour_CIELAB": {"L*": 55, "a*": 1, "b*": -7, "C*": 7}, "sunlight_absorbed_by_an_opaque_piece_percent": 79, "daylight_through_a_10_nm_film_percent": 78, "width_of_hyperbolic_range_eV": 0.01, "absorption_of_a_small_sphere_in_water_um2_per_um3": {"400 to 700 nm": 3.3, "700 to 1350 nm": 1.6}, "mean_interband_ε2_from_800_to_2500_nm": 0.86}, "ground_state": {"method": "r²SCAN+rVV10", "program": "dft", "energy_above_hull_meV_per_atom": 105, "magnetic_order": "none"}, "notes_on_the_results": {"notes": ["The free electrons' plasma energy is 1.65 eV (1.5 across c and 1.9 along c). The plasmon is given for light polarised along c, where the crystal conducts best. With the transitions between bands, the lowest plasmon lies at 0.64 eV, where that polarisation's ε₁ rises through zero and ε₂, with the free electrons' part, is 1.9. By axis, the lowest plasmons are: 0.52 eV across c and 0.64 eV along c.", "Up to 8 eV, the mean ε₂ of the transitions between bands has local peaks of 1.7 at 0.8 eV, 0.96 at 1.6 eV and 11 at 5.2 eV. For light polarised along c, the ε₂ of the transitions between bands first reaches 1 at 0.69 eV. It stays under 1 from the plasmon up to 0.69 eV, which is a clear window of 0.05 eV, less than the transitions are smeared by.", "At 633 nm, depending on the polarisation, it reflects 23% across c and 20% along c, a contrast of 3 points.", "Between 0.5 and 5 eV, a small sphere of it in water absorbs with its most prominent peak at 1.60 eV, where its cross-section for each volume is 1.7 μm² per μm³ and ε is 6.4 + 1.2i. By 5 eV that cross-section has risen further, to 26. The sphere's plasmon needs ε₁ near −3.5 and a small ε₂.", "From 7.22 eV to 7.42 eV, ε₁ is negative for one polarisation and positive for another, and that is the widest of several such stretches. But to count as hyperbolic it has to be larger in size than ε₂ in both, and no such range is 0.05 eV wide. Within that stretch it comes nearest at 7.32 eV, where ε is −1.3 + 5.6i across c and 0.53 + 4.7i along c.", "The remaining notes are on the crystal's structure and ground state.", "The ground state's Fermi level lies about 1.6 eV above a gap of about 0.4 eV, with 2 electrons between them for every 14 atoms."]}, "run_times": {"this_property": ["r²SCAN+rVV10 single point with independent-particle optics (14 atoms, 6×6×6 k-mesh, 164 bands, k·p interpolation between the k-points): 38 s on 16 vCPUs (AMD EPYC)."]}}